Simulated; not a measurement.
{"formula": "Ra2MgUO6", "space_group": "Fm-3m", "property": "electric field gradients and quadrupole couplings", "method": {"name": "r²SCAN", "program": "dft", "known_error": "In our tests on 74 crystals, 83 quadrupole couplings of various elements lay typically 10% from the measured ones, and within 25% four times in five, though small ones can be far off."}, "notes": ["The gradients are for atoms at rest. Vzz is the tensor's principal value of largest size. A coupling is the size of eQVzz/h, for the isotope's tabulated quadrupole moment Q (Stone, IAEA, INDC(NDS)-0833, 2021).", "Spin–orbit coupling is left out, which can move the gradients at and beside U. In our tests it moved some heavy elements' by next to nothing, and Bi's in Bi₂Se₃ by over half.", "The remaining notes are on the crystal's structure and ground state.", "Nearly all the compounds of Ra from which the hull is built are copies of like elements' compounds, so a missing competing phase is likelier than usual.", "Where empty 5f levels set the gap, that in r²SCAN can be far narrower than a hybrid functional's, and we haven't tested it against measurement.", "With spin–orbit coupling a gap in r²SCAN is usually too narrow, so it needn't be nearer the real one than the gap without."], "values": {"sites": {"Ra": {"Vzz_1e21_V_per_m2": 0.0}, "Mg": {"Vzz_1e21_V_per_m2": 0.0}, "U": {"Vzz_1e21_V_per_m2": 0.0}, "O": {"Vzz_1e21_V_per_m2": 1.28, "asymmetry": 0.0, "Vzz_axis": "along ⟨100⟩ (along its bonds to Mg and U)", "isotope": "17O", "quadrupole_coupling_size_MHz": 0.794, "highest_NQR_line_MHz": 0.238}}}, "structure": {"cell": {"a": 8.504}, "sites": [["Ra", "8c", 0.25, 0.25, 0.25], ["Mg", "4a", 0, 0, 0], ["U", "4b", 0.5, 0.5, 0.5], ["O", "24e", 0.2538, 0, 0]], "relaxed_in": "r²SCAN", "starting_structure": "a guess, made by putting other elements into another crystal's structure, with its cell estimated from like compounds, by learned potentials and a fit to DFT's volumes"}, "ground_state": {"method": "r²SCAN", "program": "dft", "energy_above_hull_meV_per_atom": 0, "magnetic_order": "none"}, "notes_on_the_results": {"notes": ["Among the atoms of O, Vzz lies along 3 different directions.", "By Löwdin's projections, O's p orbital along the axis of Vzz holds 1.61 electrons, and the two across it 1.65 each on average. These counts move charge from anions to cations, so they compare only between sites with like neighbours, and to about 0.03 electron. In our tests an imbalance of under 0.2 electron followed the gradient poorly."]}, "run_times": {"this_property": ["r²SCAN single point with electric field gradients (10 atoms, 6×6×6 k-mesh): 12 s on 4 vCPUs (Intel Xeon).", "r²SCAN single point (10 atoms, 6×6×6 k-mesh): 6 s on 4 vCPUs (Intel Xeon).", "Together these used 72 vCPU-seconds."]}}